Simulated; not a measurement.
{"title": "SiH₂Cl* → SiHCl* + H*, at the two atoms of one dimer (Si–SiH₂Cl and Si–Cl) on Si(001)-2×1, strained by −3.0% in its plane", "sort": "decomposition of an adsorbed fragment", "process": "epitaxy on Si from the vapour, or its doping, pretreatment or contamination", "equation": "SiH₂Cl* → SiHCl* + H*", "surface": "Si(001)-2×1, strained by −3.0% in its plane: rows of dimers, eight to a cell. It is clean but for the reacting site. The site is the two atoms of one dimer (Si and Si), of which the first bears SiH₂Cl and the second Cl. In the equation, * marks a group on the surface.", "series": [{"series": "decomposition of an adsorbed fragment, as the strain changes (reaction: SiH₂Cl* → SiHCl* + H*; crystal: Si; face: (001)-2×1; cover of the other sites: none; other atom's group: Cl; at the two atoms of one dimer (Si–SiH₂Cl and Si–Cl))", "what_changes": "the strain", "here": "strained by −3.0% in its plane"}, {"series": "decomposition of an adsorbed fragment, as the reaction changes (crystal: Si; face: (001)-2×1; cover of the other sites: none; other atom's group: Cl; strain: strained by −3.0% in its plane; at the two atoms of one dimer (Si–SiH₂Cl and Si–Cl))", "what_changes": "the reaction", "here": "SiH₂Cl* → SiHCl* + H*"}, {"series": "decomposition of an adsorbed fragment, as the crystal changes (reaction: SiH₂Cl* → SiHCl* + H*; face: (001)-2×1; cover of the other sites: none; site: the two atoms of one dimer; other atom's group: Cl; strain: strained by −3.0% in its plane)", "what_changes": "the crystal", "here": "Si, at the two atoms of one dimer (Si–SiH₂Cl and Si–Cl)"}], "method": {"slab": "The slab has 7 atomic layers, and was built, before its strain, at the bulk's r²SCAN+rVV10 lattice constants. Its lowest two layers are held, as is the underside's ending of H. The top's reconstruction and cover were chosen, and weren't tested against others. For this record DFT relaxed all but the 64 held atoms of the slab's 149 (Si₁₁₃H₃₄Cl₂), in a periodic cell of 14.91 by 14.91 Å at 90° (2.22 nm²) that is 25 Å high.", "dft": "Plane-wave PAW DFT in our DFT code, with a cutoff of 510 eV (around which the plane waves fade out), the single k-point (0.25, 0.25), Gaussian smearing of 0.02 eV and a dipole correction. Structures were converged on r²SCAN+rVV10's own forces, to 0.03 eV/Å unless a doubt says otherwise, by our optimiser, in which a learned potential only chooses the next point. Each energy is then a single point with a search for lower electronic states, magnetic ones included. The values in HSE06-D3(BJ), rev-vdW-DF2 and RPBE are such single points on r²SCAN+rVV10's structures, and not those methods' own minima or saddles. RPBE has no dispersion term, so can put a state that dispersion binds, as it does a large adsorbed molecule, far too high.", "search": "Paths were searched with the potential PET-MAD (PET-MAD-S 1.6, learned from r²SCAN without spin), with D3(BJ) added. From 13 choices of reacting atoms it relaxed 286 poses with the bonds half made, tried to climb from 48 of them to saddles, and drove the bonds from 30 other starts, and found 12 paths, repeats included. The choices were of these sorts: the group's H moves to a surface Si atom that is two bonds from its site, and its Si atom bonds to a surface Si atom that is bonded to its site; the group's H moves to a surface Si atom that is two bonds from its site, and its Si atom bonds to a surface Si atom that is two bonds from its site; the group's H moves to a surface Si atom that is two bonds from its site, and its Si atom bonds to a surface Si atom that is three or more bonds from its site; the group's H moves to a surface Si atom that is three or more bonds from its site, and its Si atom bonds to a surface Si atom that is bonded to its site; the group's H moves to a surface Si atom that is three or more bonds from its site, and its Si atom bonds to a surface Si atom that is two bonds from its site; the group's H moves to a surface Si atom that is three or more bonds from its site, and its Si atom bonds to a surface Si atom that is three or more bonds from its site. 3 of the lowest paths were then tried in DFT. The record gives one that runs downhill from the gas if there is one, and otherwise the lowest, preferring those without side reactions. Each saddle has a negative curvature in DFT, and was followed down on both sides. A lower path, or another reaction altogether, may exist.", "zero_point_terms": "They are harmonic, from the vibrations of 13 atoms at and around the reacting bonds, with all the others held. Each is for r²SCAN+rVV10's own states, and needn't suit a method whose value is between others.", "warnings": "The optimiser's points go through the program's interface for dynamics, which can warn of a trajectory's energy whenever the search jumps to an unrelated structure. A real change of electronic state at a given structure shows against its single point, and is then listed as a doubt."}, "known_errors": ["This sort of step missed our check against measurements. Against a barrier that we estimated from the measured lifetime of SiH₃ on Si(001) and an assumed prefactor, with zero-point terms added and the lowest of our mechanisms, r²SCAN+rVV10 was 0.34 eV too low (36% of its size). On the same structures the error was 0.34 eV (37%) in HSE06-D3(BJ), 0.53 eV (56%) in rev-vdW-DF2, 0.40 eV (43%) in RPBE.", "In 94 random steps of this kind, a second search with two to four times the tries found a path more than 0.1 eV lower, or one with no barrier, in 6, where barriers averaged 1.0 eV. Six slower ones hadn't ended, and neither search can find a mechanism that wasn't among its routes.", "On our structures, mostly of non-metals, VASP's single points repeated 133 of r²SCAN+rVV10's barriers to 0.008 eV on average (1% of their mean size), and 159 reaction energies to 0.012 eV (1%). A finer k-mesh moved such values by under 0.01 eV on average (under 1%), and by 0.17 eV at most.", "Energies are electronic ones, extrapolated to no smearing, with no zero-point, thermal or entropy terms and no spin–orbit coupling. They hold for this slab and coverage, and the slab's size wasn't varied for this case."], "doubts": ["Some of these results are doubtful; see the notes after them."], "reacting_bonds": {"site_and_mechanism": "the group's H moves to a surface Si atom that is two bonds from its site, and its Si atom bonds to a surface Si atom that is two bonds from its site", "bonds_to_form": ["H148–Si15", "Si146–Si7"], "bonds_to_break": ["Si146–H148"]}, "outcome": "One saddle was found on the path.", "values": [{"quantity": "barrier"}, {"quantity": "reverse barrier"}, {"quantity": "reaction energy", "definition": "The energy of the path's end less that of the surface before the step. It's negative where the step releases energy. The product is the minimum in which this path ends, relaxed again from a start with unpaired spins, and may not be the lowest.", "eV": {"r²SCAN+rVV10": -0.74, "HSE06-D3(BJ)": -0.64, "rev-vdW-DF2": -0.38, "RPBE": -0.44}, "agreement": "The slab's 3 methods with dispersion agree on the sign, and span 0.36 eV, or 49% of r²SCAN+rVV10's value. RPBE, without dispersion, has the same sign as r²SCAN+rVV10.", "zero_point_term_to_add_eV": {"r²SCAN+rVV10": 0.01}}, {"quantity": "reaction energy to the lowest product found", "definition": "The same equation's energy, to the lowest product of a separate search over sites and conformers, which was built by rule and relaxed by DFT. No path to that product was calculated. This case's series take this value. Its route or site, before it relaxed: the group's Si atom bridges to a Si atom of the next dimer along the row, and what it loses takes that dimer's other atom. In it Si15 is bonded to Si27, Si31, Si146 and Si16; Si16 is bonded to H148, Si28, Si32 and Si15; Si146 is bonded to H149, Cl147, Si11 and Si15; H148 is bonded to Si16.", "eV": {"r²SCAN+rVV10": -0.95, "HSE06-D3(BJ)": -0.89, "rev-vdW-DF2": -0.8, "RPBE": -0.85}, "agreement": "The slab's 3 methods with dispersion agree on the sign, and span 0.15 eV, or 16% of r²SCAN+rVV10's value. RPBE, without dispersion, has the same sign as r²SCAN+rVV10."}], "notes": ["The search met a form of the surface 0.03 eV below the one that it began from, and energies count from the lower. A state that doesn't share that form may be too high by about as much.", "HSE06-D3(BJ)'s values are less sure, since the program warned of the surface before the step, the saddle and the path's end (dispersion reference change)."], "states": {"about": "All of these are r²SCAN+rVV10's, unless a key names another method. An atom's number is its place in the cell, and a bonded neighbour is any atom within about 1.3 times the sum of the covalent radii, which at a saddle can be a mere contact. Energies count from the surface before the step, with any arriving gas far away. An imaginary wavenumber is from DFT's curvature along a direction that the optimiser's model gave, so its size is a lower limit. Stiff vibrations are the harmonic ones above 1300 cm⁻¹, of the atoms around the reacting bonds alone. Bader's charges are left out where their basins were doubtful, and on a slab with covalent bonds between like atoms, where their signs can mislead. Löwdin's are on another scale, and are too positive by the electrons that their orbitals miss, as their mean shows. Atoms' moments are Hirshfeld's. A slab's gap and edges are those of the whole thin slab at its k-points, surface states and underside included, so they aren't the material's own. Those points omit Γ, so they can overstate even the slab's gap, and serve only to compare states. The dipole is the whole cell's, and is positive where its positive end is on top.", "in_order": [{"state": "the surface before the step", "is": "a minimum", "energy_eV": 0.0, "lengths_Å": {"H148–Si15": 6.1, "Si146–Si7": 4.74, "Si146–H148": 1.48}, "stiff_vibrations_per_cm": [2217, 2235], "bonded_neighbours_Å": {"Si7": "Si19 2.30, Si23 2.31, Si8 2.33", "Si15": "Si31 2.30, Si27 2.31, Si16 2.33", "Si146": "H149 1.48, H148 1.48, Cl147 2.08, Si11 2.33", "H148": "Si146 1.48"}, "loewdin_charges_e": {"Si7": 0.25, "Si15": 0.25, "Si146": 0.65, "H148": -0.06, "mean of all atoms": 0.04}, "gap_eV": {"r²SCAN+rVV10": 0.92, "HSE06-D3(BJ)": 1.33}, "band_edges_from_the_vacuum_eV": {"r²SCAN+rVV10": {"highest_filled": -5.46, "lowest_empty": -4.54}, "HSE06-D3(BJ)": {"highest_filled": -5.66, "lowest_empty": -4.33}}, "dipole_e_Å": -0.28}, {"state": "the path's start", "is": "a minimum", "energy_eV": 0.24, "lengths_Å": {"H148–Si15": 3.89, "Si146–Si7": 4.57, "Si146–H148": 1.48}}, {"state": "the saddle", "is": "a saddle", "energy_eV": 1.13, "lengths_Å": {"H148–Si15": 1.51, "Si146–Si7": 4.52, "Si146–H148": 3.17}, "angles_deg": {"Si146–H148–Si15": 105, "H148–Si146–Si7": 149}, "imaginary_wavenumber_per_cm": 24, "stiff_vibrations_per_cm": [2071, 2204], "bonded_neighbours_Å": {"Si7": "Si8 2.31, Si23 2.36, Si19 2.39", "Si15": "H148 1.51, Si27 2.34, Si31 2.35, Si16 2.44", "Si146": "H149 1.48, Cl147 2.02, Si11 2.25", "H148": "Si15 1.51"}, "loewdin_charges_e": {"Si7": -0.13, "Si15": 0.15, "Si146": 0.73, "H148": -0.07, "mean of all atoms": 0.04}, "gap_eV": {"r²SCAN+rVV10": 0.35, "HSE06-D3(BJ)": 0.63}, "dipole_e_Å": -0.09}, {"state": "the path's end", "is": "a minimum", "energy_eV": -0.74, "lengths_Å": {"H148–Si15": 1.49, "Si146–Si7": 2.38, "Si146–H148": 5.63}, "stiff_vibrations_per_cm": [2142, 2173], "bonded_neighbours_Å": {"Si7": "Si23 2.33, Si19 2.37, Si8 2.38, Si146 2.38", "Si15": "H148 1.49, Si27 2.34, Si31 2.34, Si16 2.39", "Si146": "H149 1.49, Cl147 2.06, Si11 2.38, Si7 2.38", "H148": "Si15 1.49"}, "loewdin_charges_e": {"Si7": 0.0, "Si15": 0.17, "Si146": 0.54, "H148": -0.03, "mean of all atoms": 0.04}, "moments_muB": {"cell": 0.0, "Si16": -0.59, "Si8": 0.58}, "gap_eV": {"r²SCAN+rVV10": 0.94, "HSE06-D3(BJ)": 1.3}, "dipole_e_Å": -0.37}]}, "structures": {"about": "Positions in Å of the reacting groups and the atoms that hold them, with the vacuum along +z. The slab is periodic in its plane, so two bonded atoms may be printed a cell apart. The minima and saddles are r²SCAN+rVV10's.", "the path's start": "Si7 7.87 3.71 15.48; Si8 10.05 3.71 14.75; Si11 8.09 7.45 15.19; Si15 8.49 11.23 14.73; Si16 10.69 11.15 15.51; Si19 7.56 1.86 14.01; Si23 7.54 5.52 13.99; Si27 7.55 9.30 13.88; Si31 7.53 13.19 14.01; Si146 7.10 7.84 17.26; Cl147 7.34 6.27 18.57; H148 7.68 9.06 17.86; H149 5.64 8.06 17.06", "the saddle": "Si7 7.88 3.69 15.50; Si8 10.06 3.68 14.74; Si11 8.15 7.47 14.98; Si15 8.23 11.17 15.22; Si16 10.64 11.13 15.58; Si19 7.55 1.85 14.01; Si23 7.54 5.42 13.95; Si27 7.56 9.41 13.84; Si31 7.56 13.08 14.02; Si146 7.03 7.91 16.88; Cl147 7.39 7.15 18.71; H148 7.49 11.03 16.52; H149 5.75 8.65 16.91", "the path's end": "Si7 8.08 3.89 15.19; Si8 10.45 3.79 15.15; Si11 8.11 7.29 15.20; Si15 8.05 11.20 15.24; Si16 10.44 11.17 15.19; Si19 7.51 1.86 14.10; Si23 7.62 5.59 13.67; Si27 7.49 9.26 14.05; Si31 7.53 13.11 14.00; Si146 7.25 5.59 16.64; Cl147 7.63 5.60 18.66; H148 7.53 11.22 16.63; H149 5.77 5.62 16.45"}, "notes_on_the_results": {"doubts": ["A further relaxation, which began with an unpaired electron on each lone dangling bond, lowered the path's end by 0.31 eV in r²SCAN+rVV10, and the values use that form. The way to it wasn't calculated, and any other state with two such bonds may be too high by about as much.", "The program warned of the lowest product in HSE06-D3(BJ) (dispersion reference change).", "At the saddle none of the step's own bonds is clearly forming or breaking: each is either well beyond a bond's length or little changed by the unstable mode, in which Cl147 moves most. So it's either a very loose saddle or that of another motion on the way, such as a group's turning. Values that rest on it are this path's, and a better path may lie lower."]}, "run_times": ["relaxations with the learned potential PET-MAD and D3(BJ) (149 atoms): 57 s on 8 vCPUs (Intel Xeon).", "r²SCAN+rVV10 relaxation in our DFT code, with the learned potential PET-MAD choosing the steps, 22 runs (149 to 151 atoms): 44 to 764 s each on 16 vCPUs (AMD EPYC, Intel Xeon).", "r²SCAN+rVV10 single point in our DFT code, with a search for lower electronic states, 25 runs (149 atoms): 116 to 788 s each on 16 vCPUs (AMD EPYC, AMD EPYC 9755, Intel Xeon).", "search for the step's paths with the learned potential PET-MAD and D3(BJ), 2 runs (149 atoms): 3,708 to 7,247 s each on 16 vCPUs (AMD EPYC, Intel Xeon).", "r²SCAN+rVV10 search for saddles and their ends in our DFT code, with the learned potential PET-MAD choosing the steps, 3 runs (149 atoms): 1,737 to 3,087 s each on 16 vCPUs (AMD EPYC, Intel Xeon).", "search for the lowest product with the learned potential PET-MAD and D3(BJ) (149 atoms): 682 s on 16 vCPUs (AMD EPYC).", "rev-vdW-DF2 single point in our DFT code, with a search for lower electronic states, 3 runs (149 atoms): 104 to 137 s each on 16 vCPUs (AMD EPYC, Intel Xeon).", "RPBE single point in our DFT code, with a search for lower electronic states, 3 runs (149 atoms): 72 to 130 s each on 16 vCPUs (Intel Xeon).", "HSE06-D3(BJ) single point in our DFT code, with a search for lower electronic states, 2 runs (149 atoms): 22 to 23 s each on one H100.", "HSE06-D3(BJ) single point in our DFT code, with a search for lower electronic states (149 atoms): 1,313 s on 16 vCPUs (Intel Xeon).", "r²SCAN+rVV10 force constants by finite differences in our DFT code, 6 runs (149 atoms): 1,818 to 6,114 s each on 16 vCPUs (Intel Xeon).", "rev-vdW-DF2 single points on 2 structures in our DFT code, with a search for lower electronic states, 2 runs (149 atoms): 263 to 333 s each on 16 vCPUs (AMD EPYC).", "RPBE single points on 2 structures in our DFT code, with a search for lower electronic states, 2 runs (149 atoms): 306 to 389 s each on 16 vCPUs (AMD EPYC, Intel Xeon).", "HSE06-D3(BJ) single points on 2 structures in our DFT code, with a search for lower electronic states (149 atoms): 2,143 s on 16 vCPUs (Intel Xeon).", "HSE06-D3(BJ) single points on 2 structures in our DFT code, with a search for lower electronic states (149 atoms): 42 s on one H100."]}